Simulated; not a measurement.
{"step": "Si–H → bare Si + H in a nearby bond, in a cell of charge +1", "site": "a dangling bond on Si, backed by three Si", "place": "0.7 Å into the Si from interface 2, Si(001) under SiO₂", "stack": "SiO₂ on Si(001)", "series": ["H that leaves one passivated site, to end in a nearby bond (at H137, a dangling bond on Si, backed by three Si) in a stack of SiO₂ on Si(001), by the charge", "the step X–H → bare X + H in a nearby bond, in a cell of charge +1 (X is the site's own atom), at the dangling bonds in a stack of SiO₂ on Si(001)"], "model": "The clean cell has 258 atoms and is 12.2 × 12.2 Å in the plane. It repeats 18 Å of Si and 12 Å of amorphous SiO₂, with no vacuum. In the plane the Si has r²SCAN's lattice constant (a = 5.444 Å). The film is one small, fully bonded network of about 2.3 g/cm³, which stands in for the glass. The channel's atoms with one, two and three bonds to O number 2, 6 and 2 at interface 1, and 4, 5 and 2 at interface 2. The cell is one of 48 networks that were annealed by switching bonds under a model of springs, with six H atoms on chosen sorts of site. The learned potential PET-MAD relaxed the lowest, and r²SCAN chose among eight for a low energy, a clean gap, a small field in the channel and a usual density. The cell was aged until 47 anneals and pushes with PET-MAD proposed nothing that r²SCAN put 0.01 eV lower. r²SCAN then relaxed its atoms and its period. A real interface has many local structures, and this is only one.", "method": "Plane-wave PAW DFT in our DFT code, with waves that fade out about a cutoff of 510 eV and end at 561, the one k-point (¼, ¼, ¼) and 0.01 eV of Gaussian smearing. A model of springs sketched routes for this step, with its possible partners and the sides from which they meet. A learned potential followed those, and proposed 3 routes. The meta-GGA r²SCAN took a single point at each one's top, and relaxed the ends of each, with all atoms free in a fixed lattice. It ran a climbing-image nudged elastic band of five inner images on 1 of them. The screened hybrid HSE06 then relaxed that route's ends and band again. The values in the double range-separated hybrid HISS are single points on HSE06's structures. A charge's periodic images are removed by this study's own solution of Komsa and Pasquarello's model for layered dielectrics. A band edge is the bulk's in the same functional, lined up by the potential in its layer. Every functional's start, top and end were solved with a search for lower electronic states. This is one step at one site of one model, and another mechanism can be lower. The energies have no vibrations, tunnelling or temperature.", "known_errors": "Against 10 measured activation energies of H₂'s reaction with dangling bonds and of the H's loss, with zero-point terms, HSE06 was 0.35 eV off on average (16% of their size). That missed our marks, but beat predicting no change between like cases. The others' mean misses were: HISS 0.36 eV (17%), r²SCAN 0.39 eV (18%). At the Si and Ge of a channel, its barriers counted from H₂ in the gas were on average 0.33 eV too low (21%), and its energies to free an H atom 0.48 eV too high (18%). Some of the measured barriers count from H₂ dissolved in the oxide, which could move that first error by 0.1 eV (6%) either way. Those are all in Si, SiGe, SiC or SiO₂, and no other material's, passivant's or step's energy was checked. This stack's HSE06 barrier for holes from Si into amorphous SiO₂, as a mean over its interfaces, is 0.74 eV (17%) under the median of 4 laboratories' measurements. This stack's HSE06 barrier for electrons from the valence edge of Si into amorphous SiO₂, as a mean over its interfaces, is 0.49 eV (12%) under the median of 2 laboratories' measurements. In 162 cases drawn at random, a wider search from another seed found a top over 0.1 eV lower in r²SCAN for 11, by up to 1.05 eV (65% of its barrier). In 124 cases, VASP's r²SCAN barrier on the same structures differed by 0.01 eV on average (0.9%).", "notes": ["In r²SCAN another route's end, with the products placed otherwise, lies 0.19 eV under this one's, so the barrier from there is that much higher.", "In HSE06, HISS and r²SCAN the start has a hole in the stack's own bands, or on atoms further from the site. Its energy then may depend on this thin cell, so no barrier or reaction energy uses it."], "conventions": "The reaction energy is the end's less the start's. Each is this route's own local minimum, with the reactants or the products side by side, and their lowest form can lie well under it. Atoms keep their numbers in the clean stack, but for added ones and the site's own H, which follow those, and z runs across the layers. Each near atom is given in one periodic image, so a bond may cross the cell's edge. An IAO charge is an atom's charge in our DFT code's intrinsic atomic orbitals. This thin cell's gap is wider than the bulk's, so it can hold a carrier on atoms that it would leave in a thick layer.", "bonds_in_HSE06": {"broken": ["Si1–H259", "Si10–Si11"], "formed": ["Si10–H259", "Si11–H259"]}, "reverse_barrier_eV": {"HSE06": 0.36, "HISS": 0.47, "r²SCAN": 0.31}, "eV over the neutral passivated site alone and a hole at the valence edge of Si": {"top": {"HSE06": 2.18, "HISS": 2.2, "r²SCAN": 2.29}, "end": {"HSE06": 1.82, "HISS": 1.73, "r²SCAN": 1.99}}, "paths": {"HSE06": {"distance_along_it_angstrom": [0.0, 0.51, 1.14, 1.79, 2.33, 2.78, 3.28], "uncorrected_energy_eV": [0.0, 0.08, 0.58, 1.5, 1.86, 1.61, 1.49], "lengths_angstrom": {"Si1–H259": [1.48, 1.48, 1.48, 1.56, 1.97, 2.4, 2.69], "Si10–Si11": [2.3, 2.3, 2.31, 2.31, 2.46, 2.67, 2.86], "Si10–H259": [3.81, 3.41, 2.84, 2.47, 1.97, 1.64, 1.58], "Si11–H259": [3.18, 2.97, 2.47, 1.84, 1.59, 1.59, 1.59]}}, "r²SCAN": {"distance_along_it_angstrom": [0.0, 0.58, 1.13, 1.7, 2.29, 2.75, 3.24], "uncorrected_energy_eV": [0.0, 0.11, 0.53, 1.34, 1.96, 1.75, 1.64], "lengths_angstrom": {"Si1–H259": [1.48, 1.48, 1.48, 1.52, 2.0, 2.43, 2.71], "Si10–Si11": [2.3, 2.3, 2.31, 2.33, 2.46, 2.68, 2.88], "Si10–H259": [3.8, 3.35, 2.84, 2.45, 1.94, 1.63, 1.58], "Si11–H259": [3.18, 2.95, 2.51, 1.96, 1.6, 1.59, 1.59]}}}, "hydrogen's_vibrations_in_r²SCAN": {"moving_atoms_with_all_others_held": ["H259"], "harmonic_modes_per_cm": {"start": [572, 616, 2188], "top": ["740i", 666, 1646], "end": [655, 1052, 2017]}, "zero_point_energy_to_add_eV": {"barrier": {"H": -0.066, "D": -0.047}, "reverse_barrier": {"H": -0.088, "D": -0.062}, "reaction_energy": {"H": 0.022, "D": 0.015}}}, "rates": {"about": "Estimates as (kT/h) exp(−barrier/kT), with any zero-point term above, and with no entropy or tunnelling. They are for atoms that already lie as at that end, so the supply of a reactant isn't in them. A barrier under 0.15 eV has none, nor has a path with no top between its ends, or an end that is held or that lies over a dip. The isotope ratio is from the harmonic partition functions of the modes above. An error of 0.1 eV is a factor of 18 at 125 °C, and of 6 at 400 °C.", "reverse at 125 °C": {"log10_per_second": {"HSE06": 9.5, "HISS": 8.1, "r²SCAN": 10.1}, "spread_in_decades": 2.0, "rate_over_that_with_D_for_every_moving_H": 2.2}, "reverse at 400 °C": {"log10_per_second": {"HSE06": 11.1, "HISS": 10.3, "r²SCAN": 11.5}, "spread_in_decades": 1.2, "rate_over_that_with_D_for_every_moving_H": 1.7}}, "electrons_in_HSE06": {"gap of Si, eV": 1.13, "start": {"iao_charges": {"H259": -0.06, "Si1": 0.1, "Si10": 1.08, "Si11": -0.11}, "hirshfeld_spins": {"Si13": 0.02, "Si34": 0.02, "Si1": 0.01, "Si12": 0.01}}, "top": {"iao_charges": {"H259": 0.04, "Si1": 0.01, "Si10": 1.12, "Si11": 0.04}, "hirshfeld_spins": {"Si1": 0.48}, "localised orbitals over the valence edge of Si": [{"eV": 0.32, "spin": "down", "filling": 0.0, "largest_shares": {"Si1": 0.31, "H259": 0.09, "Si11": 0.07, "Si29": 0.05}}]}, "end": {"iao_charges": {"H259": -0.13, "Si1": -0.02, "Si10": 1.26, "Si11": 0.19}, "hirshfeld_spins": {"Si1": 0.55}, "localised orbitals over the valence edge of Si": [{"eV": -0.97, "spin": "up", "filling": 1.0, "largest_shares": {"Si1": 0.2, "Si13": 0.05, "Si30": 0.04, "Si9": 0.03}}, {"eV": 0.51, "spin": "down", "filling": 0.0, "largest_shares": {"Si1": 0.37, "Si11": 0.06, "Si9": 0.06}}]}}, "ends_in_HSE06": {"start": [{"atom": "H259", "bonds_angstrom": {"Si1": 1.483}}, {"atom": "Si1", "bonds_angstrom": {"H259": 1.483, "Si11": 2.334, "Si13": 2.358, "Si9": 2.433}, "bond_angles_degrees": [101.5, 105.1, 110.7, 111.5, 111.9, 115.3]}, {"atom": "Si10", "bonds_angstrom": {"O184": 1.655, "O210": 1.673, "Si11": 2.296, "Si20": 2.33}, "bond_angles_degrees": [101.9, 107.9, 108.6, 109.2, 112.4, 116.2]}, {"atom": "Si11", "bonds_angstrom": {"Si10": 2.296, "Si1": 2.334, "Si29": 2.341, "Si22": 2.36}, "bond_angles_degrees": [98.0, 100.9, 109.2, 109.2, 110.1, 128.8]}], "end": [{"atom": "H259", "bonds_angstrom": {"Si10": 1.582, "Si11": 1.587}, "bond_angles_degrees": [129.3]}, {"atom": "Si1", "bonds_angstrom": {"Si11": 2.322, "Si13": 2.333, "Si9": 2.431}, "bond_angles_degrees": [97.8, 104.9, 116.1]}, {"atom": "Si10", "bonds_angstrom": {"H259": 1.582, "O184": 1.628, "O210": 1.639, "Si20": 2.301}, "bond_angles_degrees": [93.0, 94.9, 106.9, 114.3, 122.3, 125.0]}, {"atom": "Si11", "bonds_angstrom": {"H259": 1.587, "Si1": 2.322, "Si29": 2.326, "Si22": 2.361}, "bond_angles_degrees": [84.8, 99.6, 101.1, 115.0, 120.6, 133.7]}]}, "near_atoms_in_HSE06_angstrom": {"start": {"H259": [0.19, -1.64, -1.22], "Si11": [-0.01, 0.08, 1.43], "Si10": [-0.39, 1.89, 0.07], "Si1": [-0.21, -1.88, 0.18], "O184": [-1.56, 1.5, -1.04], "O210": [1.02, 2.54, -0.54], "O190": [1.76, 0.28, -2.81], "Si22": [1.83, 0.85, 2.69], "Si29": [-1.87, -0.23, 2.83], "Si9": [-2.56, -2.5, 0.34], "Si144": [-3.08, 1.23, -1.59], "O178": [3.52, -0.75, -1.12], "Si13": [1.17, -3.35, 1.4], "Si173": [2.84, -0.92, -2.58], "Si2": [2.52, 3.16, -0.17], "Si20": [-1.21, 3.65, 1.37], "Si14": [3.58, 1.55, 1.26], "O227": [2.11, -2.37, -2.75], "O218": [0.05, 2.21, -3.76], "O135": [-1.69, 4.32, -0.07], "O188": [-3.26, -3.1, -1.01], "Si39": [-1.24, -2.11, 4.13], "Si34": [2.42, -0.87, 4.16], "Si30": [-0.53, -4.01, 2.89], "O234": [1.64, -4.7, -1.48], "Si171": [1.92, -3.99, -2.92], "Si19": [-2.45, -4.39, 1.66]}, "top, those over 0.1 Å from the start": {"H259": [0.0, 0.0, 0.0], "Si11": [0.0, 0.05, 1.59], "Si1": [-0.22, -1.94, 0.28]}, "end, those over 0.1 Å from the start": {"H259": [0.09, 0.68, 0.24], "Si11": [0.03, -0.12, 1.61], "Si10": [-0.44, 2.14, -0.1], "Si1": [-0.2, -1.99, 0.25], "O184": [-1.59, 1.57, -1.11], "O210": [1.0, 2.7, -0.64]}}, "run_times": ["r²SCAN relaxation in our DFT code (258 atoms): 66 s on 16 vCPUs (AMD EPYC).", "r²SCAN single point with a search for lower states in our DFT code, 4 runs (258 atoms): 119 to 240 s each on 16 vCPUs (AMD EPYC).", "sketches of the reaction's routes from a model of springs: 4 s on 2 vCPUs (AMD EPYC).", "searches for saddles and their ends with a learned potential, and not DFT (258 atoms): 42 s on one shared H100.", "r²SCAN single point in our DFT code, 3 runs (258 atoms): 65 to 123 s each on 16 vCPUs (AMD EPYC, Intel Xeon).", "r²SCAN relaxation of a reaction's end in our DFT code, 6 runs (258 atoms): 163 to 670 s each on 16 vCPUs (AMD EPYC, Intel Xeon).", "r²SCAN elastic band in our DFT code (258 atoms): 929 s on 32 vCPUs (AMD EPYC).", "HSE06 relaxation in our DFT code (258 atoms): 20 s on one H100.", "HSE06 single point with a search for lower states in our DFT code (258 atoms): 34 s on one H200.", "HSE06 relaxation of a reaction's end in our DFT code, 2 runs (258 atoms): 530 to 644 s each on 16 vCPUs (AMD EPYC).", "HSE06 elastic band in our DFT code (258 atoms): 5,453 s on 32 vCPUs (AMD EPYC).", "HSE06 single point with a search for lower states in our DFT code, 3 runs (258 atoms): 491 to 604 s each on 32 vCPUs (AMD EPYC).", "HISS single point with a search for lower states in our DFT code, 3 runs (258 atoms): 496 to 777 s each on 32 vCPUs (AMD EPYC, Intel Xeon).", "HISS single point with a search for lower states in our DFT code (258 atoms): 60 s on one H200.", "r²SCAN displacements of hydrogen in our DFT code, 3 runs (258 atoms): 418 to 461 s each on 16 vCPUs (Intel Xeon, Intel Xeon 6975P-C)."]}